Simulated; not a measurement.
{"formula": "Pu2P3N7", "space_group": "P2_12_12", "property": "electric field gradients and quadrupole couplings", "method": {"name": "r²SCAN", "program": "dft", "known_error": "In our tests on 74 crystals, none a known magnet or with a U, 83 quadrupole couplings lay typically 10% from the measured ones, but small ones can be far off, and in four salts with nearly degenerate d orbitals Fe's Mössbauer splittings were mostly 1.6 to 3 times too large."}, "notes": ["The gradients are for atoms at rest. Vzz is the tensor's principal value of largest size. A coupling is the size of eQVzz/h, for the isotope's tabulated quadrupole moment Q (Stone, IAEA, INDC(NDS)-0833, 2021). A site's number counts its element's sites in the structure's order.", "Spin–orbit coupling is left out, which can move the gradients at and beside Pu. In our tests it moved some heavy elements' by next to nothing, and Bi's in Bi₂Se₃ by over half.", "The gradients are those of the magnetic state, whose order, uneven filling of the orbitals or slight distortion can give a site a gradient or an asymmetry that the structure's symmetry forbids. Where it makes a site's atoms differ, the largest is given. An NQR line leaves out the hyperfine field of that order, which would split it.", "The remaining notes are on the crystal's structure and ground state.", "A partly filled 5f shell has several states in r²SCAN, and a calculation can end in one that is up to 0.1 eV per atom above the lowest, with another gap and another ranking of the magnetic orders. An order of the 5f electrons can distort a crystal far more here than it really does: in our tests it strained a cubic one by 3.5%.", "r²SCAN puts the filled 5f levels of plutonium too high and the empty ones too low, so the real gap may be much wider than r²SCAN's.", "With spin–orbit coupling a gap in r²SCAN is usually too narrow, so it needn't be nearer the real one than the gap without.", "r²SCAN can choose the wrong magnetic order, or give one to a crystal that really has none."], "caution": "Some of these results are doubtful; see the notes after them.", "values": {"sites": {"Pu": {"Vzz_1e21_V_per_m2": null}, "P1": {"Vzz_1e21_V_per_m2": 2.98, "asymmetry": 0.01}, "P2": {"Vzz_1e21_V_per_m2": -3.9, "asymmetry": 0.12}, "N1": {"Vzz_1e21_V_per_m2": 4.49, "asymmetry": 0.68, "Vzz_axis": "at 25° to its shortest bond (to P)", "isotope": "14N", "quadrupole_coupling_size_MHz": 2.22, "highest_NQR_line_MHz": 2.04}, "N2": {"Vzz_1e21_V_per_m2": 5.73, "asymmetry": 0.71, "Vzz_axis": "at 32° to its shortest bond (to P)", "isotope": "14N", "quadrupole_coupling_size_MHz": 2.83, "highest_NQR_line_MHz": 2.63}, "N3": {"Vzz_1e21_V_per_m2": 3.37, "asymmetry": 0.21, "Vzz_axis": "towards a neighbouring P", "isotope": "14N", "quadrupole_coupling_size_MHz": 1.67, "highest_NQR_line_MHz": 1.33}, "N4": {"Vzz_1e21_V_per_m2": 5.64, "asymmetry": 0.81, "Vzz_axis": "at 33° to its shortest bond (to P)", "isotope": "14N", "quadrupole_coupling_size_MHz": 2.79, "highest_NQR_line_MHz": 2.65}}}, "structure": {"cell": {"a": 7.415, "b": 7.459, "c": 5.206}, "sites": [["Pu", "4c", 0.1765, 0.3504, 0.0066], ["P", "2a", 0, 0, 0.4943], ["P", "4c", 0.141, 0.6417, 0.5295], ["N", "2b", 0, 0.5, 0.6611], ["N", "4c", 0.0815, 0.8356, 0.6733], ["N", "4c", 0.1438, 0.6417, 0.2266], ["N", "4c", 0.166, 0.082, 0.3165]], "relaxed_in": "r²SCAN", "starting_structure": "a guess, made by putting other elements into another crystal's structure, and relaxing or resizing it with learned potentials"}, "ground_state": {"method": "r²SCAN", "program": "dft", "energy_above_hull_meV_per_atom": 0, "magnetic_order": "ferromagnetic", "kind_of_order_is_decided_in_this_method": false}, "notes_on_the_results": {"notes": ["In 10²¹ V/m², Vzz comes out as +40.0 (asymmetry 0.99) at Pu. That isn't given as a value, since the f shell may be partly filled, and this calculation can't be relied on for which of its orbitals are filled.", "By Löwdin's projections, N1's p orbital along the axis of Vzz holds 1.33 electrons, and the two across it 1.56 each on average; N2's p orbital along the axis of Vzz holds 1.29 electrons, and the two across it 1.57 each on average; N4's p orbital along the axis of Vzz holds 1.29 electrons, and the two across it 1.56 each on average. These counts move charge from anions to cations, so they compare only between sites with like neighbours, and to about 0.03 electron. In our tests such counts followed large changes of a gradient, but not always those of about 10%.", "Where the asymmetry is near 1, Vzz's sign and axis say little.", "The remaining notes are on the crystal's structure and ground state.", "The crystal's relaxation began in space group P-42_1m with 24 atoms in the primitive cell, and didn't keep that symmetry.", "The ground state's moments on plutonium are the spins alone, without the orbital moments that spin–orbit coupling brings. The real moments on plutonium, and their order, may be quite different, or they may vanish.", "The magnetic order is undecided, since an order that lay near or below parallel spins in rougher runs has no final run on this structure."]}, "run_times": {"this_property": ["r²SCAN single point with electric field gradients (24 atoms, 128 k-points, spin-polarised): 69 s on 16 vCPUs (AMD EPYC).", "r²SCAN single point (24 atoms, 128 k-points, spin-polarised): 90 s on 16 vCPUs (AMD EPYC).", "Together these used 42 vCPU-minutes."]}}